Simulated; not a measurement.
{"formula": "ZnFe(CO3)2", "space_group": "P-1", "property": "refractive index and optical absorption", "method": {"name": "r²SCAN+U by independent particles, moved to HSE06's gap, without excitons, local fields, phonons or spin–orbit coupling", "program": "dft", "known_error": "We have no test on magnets, and in our tests on 54 other crystals with direct gaps over 1.2 eV, it missed the refractive index measured below the gap by 3% on average."}, "notes": ["In a magnet one shift for all transitions is crude, and those within an ion's own shell, which colour many such crystals, are missing.", "The onsets share the error of HSE06's gap. In our tests on 44 magnetic insulators of 3d metals, HSE06 missed the measured gap, mostly an edge of absorption, by 0.7 eV on average, and was usually too wide.", "The remaining notes are on the crystal's structure and ground state.", "The crystal's structure is within 0.1 Å of space group R-3.", "In our tests on oxides, the gap in r²SCAN with a U missed measured ones by 0.5 eV on average, and was about as often too wide as too narrow.", "r²SCAN+U can choose the wrong magnetic order, or give one to a crystal that really has none.", "With a U, an order of the d orbitals can distort a crystal far more than it really does."], "caution": "Some of these results are doubtful; see the notes after them.", "structure": {"cell": {"a": 4.652, "b": 4.683, "c": 5.722, "alpha": 90.5, "beta": 113.71, "gamma": 119.7}, "sites": [["Zn", "1a", 0, 0, 0], ["Fe", "1g", 0, 0.5, 0.5], ["C", "2i", 0.4957, 0.7489, 0.245], ["O", "2i", 0.2233, 0.474, 0.2472], ["O", "2i", 0.2267, 0.2481, 0.7546], ["O", "2i", 0.4904, 0.0206, 0.2451]], "relaxed_in": "r²SCAN+U (U = 2.5 eV on Fe)", "starting_structure": "a calculated one, made by putting other elements into a structure from the Materials Project or the Crystallography Open Database and relaxing it with the learned potential PET-OMat"}, "values": {"refractive_index_at_long_wavelengths": 1.8, "electronic_permittivity": 3.24, "refractive_index_at_589_nm": 1.83, "refractive_index_at_589_nm_by_polarisation": {"perpendicular to the ab plane": 1.66, "at 43° from b": 1.9, "at 14° from a": 1.91}, "birefringence_at_long_wavelengths": 0.228, "birefringence_at_589_nm": 0.244, "abbe_number": 45, "onset_of_direct_absorption_at_1_per_μm_eV": 4.61, "onset_above_band_gap_eV": 0.65, "onset_of_direct_absorption_at_10_per_μm_eV": 6.24, "direct_absorption_at_589_nm_per_μm": 0, "efficiency_of_an_ideal_solar_cell_0.5_μm_thick_by_direct_absorption_percent": 0.0}, "ground_state": {"method": "r²SCAN+U", "program": "dft", "energy_above_hull_meV_per_atom": 0, "magnetic_order": "antiferromagnetic"}, "notes_on_the_results": {"notes": ["Every transition is moved up by 0.65 eV, which makes the least direct gap 4.00 eV, as in HSE06. The band gap in HSE06 is 3.96 eV, and without phonons nothing is absorbed between the two.", "The transition across r²SCAN+U's least direct gap is forbidden or nearly so: its Kane energy 2|p|²/m is under 0.01 eV. The first transition at that point whose mean Kane energy is 1 eV or more lies 2.80 eV higher.", "Direct absorption that is under 1 per μm, but can still matter in a thick piece, begins at the least direct gap of 4.00 eV.", "Some polarisation reaches 1 per μm at 4.14 eV, but from 4.17 to 4.55 eV none does, and only at 5.17 eV do they all. The first polarisation lies at 19° from a and the last at 28° from c, 80° apart. In between, the strongest absorption falls back to 0.45 per μm, at 4.34 eV.", "Up to 11 eV, the mean ε₂, smoothed, has a peak of 3.5 at 8.2 eV.", "A weaker band lies below the main absorption, and the onset at 1 per μm may be either's.", "The remaining notes are on the crystal's structure and ground state.", "The crystal's relaxation began in space group R-3 with 10 atoms in the primitive cell, and didn't keep that symmetry."]}, "run_times": {"this_property": ["HSE06 single point with band energies (20 atoms, 36 k-points, bands at 6 k-points, spin-polarised): 71 s on 16 vCPUs (AMD EPYC).", "r²SCAN+U single point with independent-particle optics, 2 runs (20 atoms, 216 k-points, spin-polarised): 1.7 min (1 k-point for the optics, 39 empty bands) and 22 min (58 empty bands) on 16 vCPUs (AMD EPYC).", "Together these used 6.7 vCPU-hours."]}}